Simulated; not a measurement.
{"formula": "CuBe2GaTe4", "space_group": "I-42m", "property": "spin–orbit splittings at the band edges", "method": {"name": "r²SCAN with spin–orbit coupling", "program": "dft", "known_error": "In our tests on 11 semiconductors with no atom heavier than tellurium, r²SCAN's split-off energies were typically 5% under the measured ones (in Carrier and Wei, arXiv:cond-mat/0403409), while its gaps are usually too narrow, and its spin splittings have had only one test against measurement (Sakano et al., arXiv:1205.3005)."}, "notes": ["The bands, and so the gap, were made self-consistent with spin–orbit coupling, with no atom moved.", "Coordinates of k are in the reciprocal axes of the conventional cell.", "The remaining notes are on the crystal's structure and ground state.", "r²SCAN+rVV10 puts Cu's and Ag's filled d levels too high, so such a compound's gap is typically 0.6 to 1.1 eV too narrow, and can close.", "With spin–orbit coupling a gap in r²SCAN+rVV10 is usually too narrow, so it needn't be nearer the real one than the gap without."], "values": {"r²SCAN_gap_without_the_coupling_eV": 1.08, "r²SCAN_gap_with_the_coupling_eV": 0.87, "valence_top_at": "Γ", "conduction_bottom_at": "zone-boundary point k = (0, 0, 1)", "valence_split_off_energy_eV": 0.63, "valence_spin_splitting_meV": 0, "valence_spin_splitting_coefficient_α_eV_Å": "under 0.05", "conduction_spin_splitting_meV": 0, "conduction_spin_splitting_coefficient_α_eV_Å": 0.07}, "structure": {"cell": {"a": 5.816, "c": 11.635}, "sites": [["Cu", "2a", 0, 0, 0], ["Be", "4d", 0, 0.5, 0.25], ["Ga", "2b", 0, 0, 0.5], ["Te", "8i", 0.2443, 0.2443, 0.1332]], "relaxed_in": "r²SCAN+rVV10", "starting_structure": "a calculated one, made by putting other elements into a structure from the Materials Project or the Crystallography Open Database and relaxing it with the learned potential PET-OMat"}, "ground_state": {"method": "r²SCAN+rVV10", "program": "dft", "energy_above_hull_meV_per_atom": 18, "magnetic_order": "none"}, "notes_on_the_results": {"notes": ["Without the coupling, the valence edge at Γ has three levels within 233 meV. With it, the second pair of levels there lies 132 meV lower than the first, and the third 725 meV lower. That fits one threefold level which the crystal field has split, with a split-off energy of 627 meV, though the levels' orbitals weren't examined.", "Without the coupling, the conduction edge isn't a threefold level that lies clear of the other bands, so it gets no split-off energy.", "Spins at the valence edge: the band's two branches lie within 1 meV of each other. Near Γ they have no splitting that is linear in k, or one with a coefficient under 0.05 eV Å.", "Spins at the conduction edge: the band's two branches lie within 1 meV of each other. Near the zone-boundary point k = (0, 0, 1) they part by 2αk, with a linear coefficient α of 0.07 eV Å across [0 0 1] and next to nothing along it. The spins turn the opposite way to k as k goes round the point, in Dresselhaus's pattern. Their component along any one axis makes up at most 50% of their squared length, with each direction of k weighted by its splitting squared."]}, "run_times": {"this_property": ["r²SCAN single point, 2 runs (8 atoms): 5 s (75 k-points) and 10 s (200 k-points) on 4 vCPUs (AMD EPYC).", "r²SCAN single point with band energies, 2 runs (8 atoms, 75 k-points): 7 s (bands at 16 k-points) and 15 s (bands at 49 k-points) on 4 vCPUs (AMD EPYC).", "r²SCAN+SOC single point with band energies (8 atoms, 75 k-points, with a search for the band edges): 57 s on 16 vCPUs (AMD EPYC).", "Together these used 18 vCPU-minutes."]}}